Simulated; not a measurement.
{"formula": "SnSe2", "space_group": "P-3m1", "property": "point defect", "of": {"defect": "Nb on Sn's site"}, "method": {"name": "r²SCAN+rVV10 supercell at one k-point, searched from several starting structures in PBEsol, corrected for its size, and set against HSE06's band edges", "program": "VASP 6.6.1, with our DFT code for the band edges and the permittivity, our DFT code for the search for higher spins, and pydefect 0.10.1 for the correction", "known_error": "Twenty donors' levels were 0.15 eV from measured ones on average, but the seven deeper than 0.1 eV were 0.4 off and the worst 1.4; formation energies were 0.5 eV off for Schottky and Frenkel pairs, nearly all in halides, and a like calculation of neutral oxygen vacancies was 0.8 eV off."}, "notes": ["Charges from +1 to −1 were calculated, in a supercell of 54 atoms whose images lie 11.5 Å apart. There, at one mean-value k-point, away from Γ, VASP relaxed nine defect structures with PBEsol, and then, with r²SCAN+rVV10, the best at each charge that the defect held. A relaxation stops, often at its first step in the second functional, once it is predicted to gain under 4 meV more in the first or 8 meV in the second, and that gain is counted. One that runs out of steps may have up to 50 meV left. The size correction (after Kumagai and Oba) uses a static permittivity of 8 to 21 by axis.", "Where Nb has a partly filled d or f shell, its levels are less sure, since r²SCAN misplaces such a shell."], "caution": "The crystal's structure or ground state is in some doubt; see the notes after the results.", "values": {"host_band_gap_eV": 1.3, "stable_charges": [1, 0, -1], "transition_levels": [{"charges": "+1/0", "above_valence_band_eV": 0.7, "below_conduction_band_eV": 0.6}, {"charges": "0/-1", "above_valence_band_eV": 1.17, "below_conduction_band_eV": 0.14}], "formation_energy_with_fermi_level_at_valence_band_top_eV": {"+1": 0.05, "0": 0.75, "-1": 1.92}, "formation_energy_with_fermi_level_in_mid_gap_eV": 0.7, "growth_for_these_energies": {"favours_the_defect": "most", "chemical_potentials_from_elements_at_0_K_eV": {"Nb": -2.28, "Sn": -0.58}, "in_equilibrium_with": ["solid NbSe₂ from the Materials Project"]}, "unpaired_electrons": {"+1": 0, "0": 1, "-1": null}, "capture_of_a_carrier": {"charge_before": 0, "captures": "hole", "zero_phonon_line_eV": 0.7, "relaxation_energy_eV": 0.21, "mean_phonon_energy_meV": 16, "huang_rhys_factor": null, "classical_barrier_to_nonradiative_capture_eV": null, "emission_peak_if_radiative_eV": 0.49, "emission_width_at_300_K_eV": 0.25}}, "structure": {"cell": {"a": 3.825, "c": 6.232}, "sites": [["Sn", "1a", 0, 0, 0], ["Se", "2d", "1/3", "2/3", 0.2529]], "relaxed_in": "r²SCAN+rVV10", "starting_structure": "a measured one from the Crystallography Open Database"}, "ground_state": {"method": "r²SCAN+rVV10", "program": "our DFT code", "energy_above_hull_meV_per_atom": 0, "magnetic_order": "none"}, "notes_on_the_results": {"notes": ["Aligned by the mean electrostatic potential, HSE06's valence-band top lies 0.24 eV below r²SCAN+rVV10's, and its conduction-band bottom 0.16 eV above r²SCAN+rVV10's, whose gap is 0.90 eV with the supercell's settings. These values leave out spin–orbit coupling. Unless it is said below, a deep level stays put while those edges move, so its depth changes by that edge's shift.", "At a charge of +1, it has 6 Se at 2.45 to 2.84 Å, where Sn had 6 Se at 2.71 Å, and lies 0.6 Å off the site. At a charge of 0, with one unpaired electron and 58% of the atoms' spin on one Nb, it has 6 Se at 2.49 to 2.79 Å, where Sn had 6 Se at 2.71 Å, and lies 0.4 Å off the site. At a charge of −1, with two unpaired electrons and 59% of the atoms' spin on one Nb, it has 6 Se at 2.60 to 2.69 Å, where Sn had 6 Se at 2.71 Å.", "Where a closed shell's last filled and first empty orbitals lay close in energy and were at least partly localised, our DFT code relaxed it in r²SCAN+rVV10 both without spin and as a triplet. For the charge of −1, where they lay 0.32 eV apart, the triplet was then relaxed in VASP too, and there it lies 0.06 eV lower than the closed shell, and so takes its place. So the spin at −1 is unsure in r²SCAN+rVV10. No state with opposed spins and no net moment was sought.", "At a charge of 0 the defect can capture a hole from the valence-band top, which frees 0.70 eV. The atoms then move, by 3.5 amu^½ Å in mass-weighted distance, and give 0.21 eV to phonons, so the emission peaks at 0.49 eV. Of that relaxation, 0.08 eV is the correction for the cell's size, mostly for the ions' polarisation beyond it. The motion and its forces are only those within the cell. By the forces that set off that motion, the phonons' mean energy is 16 meV. That makes the band 0.14 eV wide at half its height in the cold, and 0.25 eV at 300 K. The classical barrier to capture and the Huang–Rhys factor are too sensitive to the small forces that were left on the initial structure to be given. Any error in HSE06's gap passes into these energies. Stiff modes rule the phonons' mean energy, so a Huang–Rhys factor made from it would be a lower bound. In our tests in GaN, this method's emission peaks were 0.15 to 0.9 eV too low.", "The level (0/−1) lies inside r²SCAN's own conduction band, and would leave the gap if it moved with that edge to HSE06's. Each charge's spin was chosen in PBEsol, unless a triplet was run as above, and at a k-point that splits degenerate levels, so a higher one may be the true one. Only the nearest neighbours are listed, so longer bonds may be left out.", "The remaining notes are on the crystal's structure and ground state.", "At its size, the gap in r²SCAN+rVV10 is typically 20 to 40% too narrow, by our tests, and can be under half the real one."]}, "run_times": {"this_property": ["Our DFT code, r²SCAN single point, 2 runs (3 atoms): 4 s (144 k-points) and 5 s (576 k-points) on 4 vCPUs (AMD EPYC).", "Our DFT code, r²SCAN single point with band energies, 4 runs (3 atoms): from 4 s (320 k-points, bands at 36 k-points) to 6 s (320 k-points, bands at 192 k-points) on 4 vCPUs (AMD EPYC), summing to 19 s.", "Our DFT code, HSE06 single point with band energies (3 atoms, 240 k-points, bands at 5 k-points): 42 s on 16 vCPUs (AMD EPYC).", "Our DFT code, r²SCAN DFPT Γ-point phonons, permittivity and Born charges with their ground state (3 atoms, 320 k-points, 320-point k-mesh for the density and further k-points of its own for the field's response): 48 s on 4 vCPUs (AMD EPYC).", "pydefect, finite-size charge corrections, 20 runs: 2 to 3 s each on 4 vCPUs (AMD EPYC), summing to 46 s.", "Our DFT code, r²SCAN+rVV10 relaxation of a supercell's atoms, to compare its spins, 2 runs (54 atoms, 1 k-point): 95 s (4 steps) and 6.6 min (spin-polarised, 7 steps) on 4 vCPUs (Intel Xeon).", "Its runs, timed or not, include those on the perfect crystal, and any on an element, but not those behind its hull of competing phases."]}}